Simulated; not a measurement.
{"formula": "YNi2Al3", "space_group": "Cmcm", "property": "plasma frequency and Fermi velocity", "method": {"name": "r²SCAN", "program": "The DFT code and BoltzTraP2 26.3.1", "known_error": "In our tests on 28 metals, its plasma frequencies missed the measured ones by 13% in the median and were mostly too high, most of all in the magnets Fe and FeSn, at 1.7 and 2.6 times the measured."}, "notes": ["BoltzTraP2 interpolated the bands from 200 irreducible k-points. The sums over the Fermi surface are at 300 K, without spin–orbit coupling. The plasma frequency is Drude's, unscreened. All electrons are taken to have one mean free path λ, which isn't calculated. Correlations that make electrons heavier are left out."], "caution": "The crystal's structure or ground state is in some doubt; see the notes after the results.", "values": {"plasma_frequency_eV": 3.75, "rms_fermi_velocity_1e5_m_per_s": 4.51, "resistivity_times_mean_free_path_1e-16_ohm_m2": 16.9, "lowest_plasma_frequency_eV": 3.17, "highest_plasma_frequency_eV": 4.08, "resistivity_times_mean_free_path_along_best_axis_1e-16_ohm_m2": 14.5, "resistivity_times_mean_free_path_along_worst_axis_1e-16_ohm_m2": 22.7}, "structure": {"cell": {"a": 9.688, "b": 7.781, "c": 5.077}, "sites": [["Y", "4c", 0, 0.1562, 0.25], ["Ni", "8e", 0.2925, 0, 0], ["Al", "4c", 0, 0.5495, 0.25], ["Al", "8g", 0.1911, 0.7789, 0.25]], "relaxed_in": "r²SCAN", "starting_structure": "a calculated one from the Alexandria database"}, "ground_state": {"method": "r²SCAN", "program": "dft", "energy_above_hull_meV_per_atom": 45, "magnetic_order": "none"}, "notes_on_the_results": {"notes": ["The plasma frequency is 4.08 eV along a, 3.92 along b and 3.17 along c, with a root mean square of 3.75. On their own k-mesh, these sums have 0.42 states per eV and atom at the Fermi level.", "The resistivity times λ is 14.5 × 10⁻¹⁶ Ω m² along a, 15.6 along b and 22.7 along c, with a harmonic mean of 16.9.", "The remaining notes are on the crystal's structure and ground state.", "The crystal lies 45 meV per atom above another structure of this formula, one from the Materials Project in space group P6/mmm."]}, "run_times": {"this_property": ["r²SCAN single point with band energies, 3 runs (12 atoms, 240 k-points): from 7 s (bands at 200 k-points) to 25 s (bands at 320 k-points) on 16 vCPUs, summing to 42 s.", "BoltzTraP2, band interpolation and Boltzmann transport, 2 runs (12 atoms, 6 bands): 4 s (75 irreducible k-points) and 4 s (200 irreducible k-points) on 4 vCPUs (Intel Xeon).", "Together these used 12 vCPU-minutes."]}}